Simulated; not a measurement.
{"material": "KTaO₃/K₀.₅Na₀.₅NbO₃ on SrSnO₃(001)", "family": "junctions of perovskite oxides", "design": {"substrate": "SrSnO3", "face": "001", "first": "KTaO3", "second": "K0.5Na0.5NbO3"}, "junction": "KTaO₃/K₀.₅Na₀.₅NbO₃ on SrSnO₃(001)", "structure": "perovskite", "substrate": "SrSnO₃", "face": "(001)", "method": {"program": "dft", "version": "0.2.0 for most permittivities and relaxations of superlattices", "settings": "PAW at 520 eV. Each layer is relaxed in r²SCAN as a strained bulk crystal. Its band edges are those of a dielectric-dependent hybrid, which is PBE0 with its share of exact exchange set once to the inverse of the layer's electronic permittivity in r²SCAN. r²SCAN adds the shifts from a finer k-mesh and from spin–orbit coupling. The potentials at the atoms of an r²SCAN superlattice line up the two layers, whose middles are held while the interfaces relax, and the barriers are the mean of its two interfaces'."}, "check_against_measurements": {"summary": "The barrier for holes was compared with five measured junctions (Schafranek et al., 2011; Treske et al., 2015; Baniecki et al., 2017; Kim et al., 2019; Hoffmann et al., 2026), which are too few for a verdict. Two of the five are photoemission values that their authors think 0.3 and 0.4 eV too small, and two more junctions were left out since laboratories disagree. Its mean error was 0.58 eV in a value, more than the measured values' mean size of 0.34 eV, and 0.43 eV in a change between two junctions, which beats predicting no change (0.73 eV) only through one of the five. Two barriers calculated as 1.1 eV were measured as 0.16 and 0.30 eV, and one calculated as −0.54 eV as 0.15 eV. HSE06, which hadn't been chosen beforehand, did better on the same five, with 0.37 eV in a value and 0.16 eV in a change. The barrier for electrons did worse than predicting no change, with a mean error of 1.2 eV on six junctions, whose values were derived from valence offsets and gaps, or from tunnelling fits that their authors call underestimates (Kim et al., 2017 and 2019; Cho et al., 2021). Alloys and the gaps are unchecked.", "properties": {"barrier for holes": {"bar": "missed, with too few cases, an error in a change of 0.43 eV, against a bar of 0.35 and 0.73 for predicting no change, and an error in a value of 0.58 eV, against a bar of 0.17", "least_change_taken_as_resolved": "0.75 eV"}}, "failed": {"barrier for electrons": "an error in a change of 0.83 eV, against a bar of 0.13 and 0.27 for predicting no change"}}, "warnings": "An alloy is one small ordered cell, the interfaces are undoped, and the atoms don't vibrate. Whether a layer could be grown, or would relax its strain, separate or take another structure, is untested. Each bulk layer keeps a centre of inversion, so a ferroelectric is calculated unpolarised. The superlattice's free planes can polarise. In five junctions with a titanate, barring their moves in the plane changed the r²SCAN line-up by up to 0.05 eV. Relaxed in the DFT code's r²SCAN, eleven alloys' lattice constants lay from 0.1% below to 0.8% above the interpolated ones, so an alloy's strains can be out by that much. Two B cations in equal amounts are in rock-salt order, whose gap may be far from a random alloy's. The layers share an AO plane at one interface and a BO₂ plane at the other, and the barriers are the mean of the two. Those planes leave no charge even where the cations' valences differ, so any electron gas is left out.", "definitions": "The barrier for electrons is the second layer's conduction edge less the first's, and that for holes is the first's valence edge less the second's. Of the four methods, the last is the result, and the only one that the check against measurements speaks of. The substrate only sets the lattice in the plane. Strain is positive under tension, against a lattice that in an alloy is interpolated linearly between calculated ones.", "barriers_from_the_first_layer_into_the_second_eV": {"r²SCAN": {"electrons": -0.559, "holes": -0.069}, "HSE06": {"electrons": -0.622, "holes": -0.079}, "dielectric-dependent hybrid": {"electrons": -0.678, "holes": -0.223}, "that hybrid with spin–orbit coupling": {"electrons": -0.572, "holes": -0.228}}, "calculated_alignment": "straddling (type I)", "layers": [{"material": "KTaO₃", "is_an_ordered_model_of_an_alloy": false, "strains_along_the_cell_vectors_in_the_plane_percent": [1.42, 1.42], "principal_strains_in_the_plane_percent": [1.42, 1.42], "strain_along_the_growth_percent": -0.49, "mean_bonds_A": {"Ta–O": 2.011}, "mean_B_O_B_angles_degrees": {"in the plane": 180.0, "across the plane": 180.0}, "electronic_permittivity_r2scan": 4.95, "share_of_exact_exchange": 0.202, "orbitals_of_the_edges_r2scan": {"valence": {"O 2p": 1.0}, "conduction": {"Ta 5d": 1.0}}, "gap_eV": {"r²SCAN": 2.524, "HSE06": 3.469, "dielectric-dependent hybrid": 3.796, "that hybrid with spin–orbit coupling": 3.658}, "structure_before_relaxing_A": {"symbols": ["O", "O", "O", "O", "O", "O", "O", "O", "O", "O", "O", "O", "Ta", "Ta", "Ta", "Ta", "K", "K", "K", "K"], "cell": [[5.723, 0.0, 0.0], [0.0, 5.723, 0.0], [0.0, 0.0, 7.912882]], "positions": [[1.287675, 1.573825, -0.197832], [4.149175, 1.287675, 0.197832], [1.573825, 4.435325, -0.197832], [4.435325, 4.149175, 0.197832], [0.286135, 0.0, 1.97822], [2.575365, 2.8615, 1.97822], [1.287675, 1.573825, 4.154273], [4.149175, 1.287675, 3.758609], [1.573825, 4.435325, 4.154273], [4.435325, 4.149175, 3.758609], [-0.286135, 0.0, 5.934661], [3.147635, 2.8615, 5.934661], [0.0, 0.0, 0.0], [2.8615, 2.8615, 0.0], [0.0, 0.0, 3.956441], [2.8615, 2.8615, 3.956441], [2.8615, 0.0, 1.97822], [0.0, 2.8615, 1.97822], [2.8615, 0.0, 5.934661], [0.0, 2.8615, 5.934661]]}, "structure_after_relaxing_A": {"symbols": ["O", "O", "O", "O", "O", "O", "O", "O", "O", "O", "O", "O", "Ta", "Ta", "Ta", "Ta", "K", "K", "K", "K"], "cell": [[5.723, 0.0, 0.0], [0.0, 5.723, 0.0], [0.0, 0.0, 7.941116]], "positions": [[1.430734, 1.430752, 7.94092], [4.292234, 1.430748, 0.000196], [1.430766, 4.292252, 7.94092], [4.292266, 4.292248, 0.000196], [0.000308, 1.4e-05, 1.985279], [2.861192, 2.861514, 1.985279], [1.430734, 1.430752, 3.970755], [4.292234, 1.430748, 3.970362], [1.430766, 4.292252, 3.970755], [4.292266, 4.292248, 3.970362], [5.722692, -1.4e-05, 5.955837], [2.861808, 2.861486, 5.955837], [0.0, -0.0, 0.0], [2.8615, 2.8615, 0.0], [0.0, -0.0, 3.970558], [2.8615, 2.8615, 3.970558], [2.861526, -7.7e-05, 1.985279], [-2.6e-05, 2.861423, 1.985279], [2.861474, 7.7e-05, 5.955837], [2.6e-05, 2.861577, 5.955837]]}}, {"material": "K₀.₅Na₀.₅NbO₃", "is_an_ordered_model_of_an_alloy": true, "strains_along_the_cell_vectors_in_the_plane_percent": [2.71, 2.71], "principal_strains_in_the_plane_percent": [2.71, 2.71], "strain_along_the_growth_percent": 0.15, "mean_bonds_A": {"Nb–O": 2.007}, "mean_B_O_B_angles_degrees": {"in the plane": 179.0, "across the plane": 179.8}, "electronic_permittivity_r2scan": 5.7, "share_of_exact_exchange": 0.176, "orbitals_of_the_edges_r2scan": {"valence": {"O 2p": 0.999}, "conduction": {"Nb 4d": 0.999}}, "gap_eV": {"r²SCAN": 1.896, "HSE06": 2.769, "dielectric-dependent hybrid": 2.895, "that hybrid with spin–orbit coupling": 2.858}, "structure_before_relaxing_A": {"symbols": ["O", "O", "O", "O", "O", "O", "O", "O", "O", "O", "O", "O", "Nb", "Nb", "Nb", "Nb", "K", "Na", "K", "Na"], "cell": [[5.723, 0.0, 0.0], [0.0, 5.723, 0.0], [0.0, 0.0, 7.754586]], "positions": [[1.287675, 1.573825, -0.193865], [4.149175, 1.287675, 0.193865], [1.573825, 4.435325, -0.193865], [4.435325, 4.149175, 0.193865], [0.28615, 0.0, 1.938647], [2.57535, 2.8615, 1.938647], [1.287675, 1.573825, 4.071158], [4.149175, 1.287675, 3.683429], [1.573825, 4.435325, 4.071158], [4.435325, 4.149175, 3.683429], [-0.28615, 0.0, 5.81594], [3.14765, 2.8615, 5.81594], [0.0, 0.0, 0.0], [2.8615, 2.8615, 0.0], [0.0, 0.0, 3.877293], [2.8615, 2.8615, 3.877293], [2.8615, 0.0, 1.938647], [0.0, 2.8615, 1.938647], [2.8615, 0.0, 5.81594], [0.0, 2.8615, 5.81594]]}, "structure_after_relaxing_A": {"symbols": ["O", "O", "O", "O", "O", "O", "O", "O", "O", "O", "O", "O", "Nb", "Nb", "Nb", "Nb", "K", "Na", "K", "Na"], "cell": [[5.723, 0.0, 0.0], [0.0, 5.723, 0.0], [0.0, 0.0, 7.891669]], "positions": [[1.418209, 1.443251, 7.888809], [4.304666, 1.443203, 0.002319], [1.418334, 4.279797, 7.88935], [4.304791, 4.279749, 0.00286], [0.003438, 0.000175, 1.972917], [2.856681, 2.861174, 1.972917], [1.418209, 1.443251, 3.948695], [4.304666, 1.443203, 3.943515], [1.418334, 4.279797, 3.948154], [4.304791, 4.279749, 3.942974], [5.719562, -0.000175, 5.918752], [2.866319, 2.861826, 5.918752], [0.0, 0.0, 0.0], [2.8615, 2.8615, 0.0], [0.0, 0.0, 3.945835], [2.8615, 2.8615, 3.945835], [2.861485, 0.00018, 1.972917], [0.001944, 2.863201, 1.972917], [2.861515, -0.00018, 5.918752], [-0.001944, 2.859799, 5.918752]]}}], "superlattice": {"thicknesses_A": {"K₀.₅Na₀.₅NbO₃": 21.7, "KTaO₃": 25.8}, "atoms_held": [1, 3, 6, 8, 11, 14, 17, 20, 23, 26, 29, 31, 34, 36, 39, 42, 45, 48, 51, 53, 56, 59, 63, 66, 70, 73, 76, 79, 82, 85, 89, 92, 95, 98, 102, 105, 108, 111, 115, 118], "structure_before_relaxing_A": {"symbols": ["O", "O", "O", "O", "O", "O", "O", "O", "O", "O", "O", "O", "O", "O", "O", "O", "O", "O", "O", "O", "O", "O", "O", "O", "O", "O", "O", "O", "O", "O", "O", "O", "O", "Nb", "Nb", "Nb", "Nb", "Nb", "Nb", "Nb", "Nb", "Nb", "Nb", "Nb", "K", "K", "K", "Na", "Na", "Na", "K", "K", "Na", "Na", "Na", "O", "O", "O", "O", "O", "O", "O", "O", "O", "O", "O", "O", "O", "O", "O", "O", "O", "O", "O", "O", "O", "O", "O", "O", "O", "O", "O", "O", "O", "O", "O", "O", "O", "O", "O", "O", "O", "O", "O", "Ta", "Ta", "Ta", "Ta", "Ta", "Ta", "Ta", "Ta", "Ta", "Ta", "Ta", "Ta", "Ta", "K", "K", "K", "K", "K", "K", "K", "K", "K", "K", "K", "K", "K"], "cell": [[5.723, 0.0, 0.0], [0.0, 5.723, 0.0], [0.0, 0.0, 47.510717]], "positions": [[1.418209, 1.443251, 47.507857], [1.418209, 1.443251, 7.888809], [1.418209, 1.443251, 15.780478], [4.304666, 1.443203, 7.893988], [4.304666, 1.443203, 15.785657], [1.418334, 4.279797, 47.508398], [1.418334, 4.279797, 7.88935], [1.418334, 4.279797, 15.781019], [4.304791, 4.279749, 7.894529], [4.304791, 4.279749, 15.786198], [0.003438, 0.000175, 1.972917], [0.003438, 0.000175, 9.864586], [0.003438, 0.000175, 17.756255], [2.856681, 2.861174, 1.972917], [2.856681, 2.861174, 9.864586], [2.856681, 2.861174, 17.756255], [1.418209, 1.443251, 3.948695], [1.418209, 1.443251, 11.840364], [1.418209, 1.443251, 19.732033], [4.304666, 1.443203, 3.943515], [4.304666, 1.443203, 11.835184], [4.304666, 1.443203, 19.726853], [1.418334, 4.279797, 3.948154], [1.418334, 4.279797, 11.839823], [1.418334, 4.279797, 19.731492], [4.304791, 4.279749, 3.942974], [4.304791, 4.279749, 11.834643], [4.304791, 4.279749, 19.726312], [5.719562, 5.722825, 5.918752], [5.719562, 5.722825, 13.810421], [2.866319, 2.861826, 5.918752], [2.866319, 2.861826, 13.810421], [2.866319, 2.861826, 21.70209], [0.0, -0.0, -0.0], [0.0, -0.0, 7.891669], [0.0, -0.0, 15.783338], [2.8615, 2.8615, 7.891669], [2.8615, 2.8615, 15.783338], [0.0, -0.0, 3.945835], [0.0, -0.0, 11.837504], [0.0, -0.0, 19.729173], [2.8615, 2.8615, 3.945835], [2.8615, 2.8615, 11.837504], [2.8615, 2.8615, 19.729173], [2.861485, 0.00018, 1.972917], [2.861485, 0.00018, 9.864586], [2.861485, 0.00018, 17.756255], [0.001944, 2.863201, 1.972917], [0.001944, 2.863201, 9.864586], [0.001944, 2.863201, 17.756255], [2.861515, 5.72282, 5.918752], [2.861515, 5.72282, 13.810421], [5.721056, 2.859799, 5.918752], [5.721056, 2.859799, 13.810421], [5.721056, 2.859799, 21.70209], [1.430734, 1.430752, 23.687173], [1.430734, 1.430752, 31.628289], [1.430734, 1.430752, 39.569405], [4.292234, 1.430748, 23.687565], [4.292234, 1.430748, 31.628681], [4.292234, 1.430748, 39.569797], [4.292234, 1.430748, 0.000196], [1.430766, 4.292252, 23.687173], [1.430766, 4.292252, 31.628289], [1.430766, 4.292252, 39.569405], [4.292266, 4.292248, 23.687565], [4.292266, 4.292248, 31.628681], [4.292266, 4.292248, 39.569797], [4.292266, 4.292248, 0.000196], [0.000308, 1.4e-05, 25.672648], [0.000308, 1.4e-05, 33.613764], [0.000308, 1.4e-05, 41.55488], [2.861192, 2.861514, 25.672648], [2.861192, 2.861514, 33.613764], [2.861192, 2.861514, 41.55488], [1.430734, 1.430752, 27.658124], [1.430734, 1.430752, 35.59924], [1.430734, 1.430752, 43.540356], [4.292234, 1.430748, 27.657731], [4.292234, 1.430748, 35.598847], [4.292234, 1.430748, 43.539963], [1.430766, 4.292252, 27.658124], [1.430766, 4.292252, 35.59924], [1.430766, 4.292252, 43.540356], [4.292266, 4.292248, 27.657731], [4.292266, 4.292248, 35.598847], [4.292266, 4.292248, 43.539963], [5.722692, 5.722986, 21.70209], [5.722692, 5.722986, 29.643206], [5.722692, 5.722986, 37.584322], [5.722692, 5.722986, 45.525438], [2.861808, 2.861486, 29.643206], [2.861808, 2.861486, 37.584322], [2.861808, 2.861486, 45.525438], [0.0, 0.0, 23.687369], [0.0, 0.0, 31.628485], [0.0, 0.0, 39.569601], [2.8615, 2.8615, 23.687369], [2.8615, 2.8615, 31.628485], [2.8615, 2.8615, 39.569601], [2.8615, 2.8615, -0.0], [0.0, 0.0, 27.657927], [0.0, 0.0, 35.599043], [0.0, 0.0, 43.540159], [2.8615, 2.8615, 27.657927], [2.8615, 2.8615, 35.599043], [2.8615, 2.8615, 43.540159], [2.861526, 5.722923, 25.672648], [2.861526, 5.722923, 33.613764], [2.861526, 5.722923, 41.55488], [5.722974, 2.861423, 25.672648], [5.722974, 2.861423, 33.613764], [5.722974, 2.861423, 41.55488], [2.861474, 7.7e-05, 21.70209], [2.861474, 7.7e-05, 29.643206], [2.861474, 7.7e-05, 37.584322], [2.861474, 7.7e-05, 45.525438], [2.6e-05, 2.861577, 29.643206], [2.6e-05, 2.861577, 37.584322], [2.6e-05, 2.861577, 45.525438]]}, "structure_after_relaxing_A": {"symbols": ["O", "O", "O", "O", "O", "O", "O", "O", "O", "O", "O", "O", "O", "O", "O", "O", "O", "O", "O", "O", "O", "O", "O", "O", "O", "O", "O", "O", "O", "O", "O", "O", "O", "Nb", "Nb", "Nb", "Nb", "Nb", "Nb", "Nb", "Nb", "Nb", "Nb", "Nb", "K", "K", "K", "Na", "Na", "Na", "K", "K", "Na", "Na", "Na", "O", "O", "O", "O", "O", "O", "O", "O", "O", "O", "O", "O", "O", "O", "O", "O", "O", "O", "O", "O", "O", "O", "O", "O", "O", "O", "O", "O", "O", "O", "O", "O", "O", "O", "O", "O", "O", "O", "O", "Ta", "Ta", "Ta", "Ta", "Ta", "Ta", "Ta", "Ta", "Ta", "Ta", "Ta", "Ta", "Ta", "K", "K", "K", "K", "K", "K", "K", "K", "K", "K", "K", "K", "K"], "cell": [[5.723, 0.0, 0.0], [0.0, 5.723, 0.0], [0.0, 0.0, 47.510717]], "positions": [[1.427868, 1.439073, 47.524066], [1.418209, 1.443251, 7.888809], [1.418291, 1.443143, 15.783438], [4.304666, 1.443203, 7.893988], [4.304679, 1.443097, 15.787113], [1.427991, 4.284569, 47.524059], [1.418334, 4.279797, 7.88935], [1.418315, 4.279701, 15.783753], [4.304791, 4.279749, 7.894529], [4.304706, 4.27975, 15.78741], [0.001546, 0.000152, 1.973739], [0.003438, 0.000175, 9.864586], [0.001585, 1.1e-05, 17.759798], [2.860179, 2.861601, 1.973373], [2.856681, 2.861174, 9.864586], [2.859333, 2.86137, 17.759802], [1.418087, 1.443791, 3.94893], [1.418209, 1.443251, 11.840364], [1.417525, 1.444053, 19.73247], [4.306029, 1.44384, 3.946446], [4.304666, 1.443203, 11.835184], [4.30553, 1.444072, 19.730488], [1.418077, 4.279419, 3.948739], [1.418334, 4.279797, 11.839823], [1.417482, 4.278993, 19.73245], [4.305977, 4.27947, 3.946212], [4.304791, 4.279749, 11.834643], [4.305504, 4.2791, 19.730484], [5.7208, 5.722834, 5.919114], [5.719562, 5.722825, 13.810421], [2.864951, 2.861824, 5.917985], [2.866319, 2.861826, 13.810421], [2.863056, 2.861649, 21.707444], [0.002361, 0.000348, 0.002774], [0.0, 0.0, 7.891669], [-0.000185, -0.000115, 15.785456], [2.8615, 2.8615, 7.891669], [2.861695, 2.861446, 15.785454], [0.000366, 0.0001, 3.947], [0.0, 0.0, 11.837504], [-2.4e-05, 6.8e-05, 19.734026], [2.862325, 2.86164, 3.945845], [2.8615, 2.8615, 11.837504], [2.861343, 2.861547, 19.734026], [2.862587, 0.000129, 1.980268], [2.861485, 0.00018, 9.864586], [2.861217, -5.8e-05, 17.758903], [0.004373, 2.862306, 1.998365], [0.001944, 2.863201, 9.864586], [9.4e-05, 2.861996, 17.75498], [2.861861, 5.723115, 5.918959], [2.861515, 5.72282, 13.810421], [5.722594, 2.861076, 5.921257], [5.721056, 2.859799, 13.810421], [5.722142, 2.861071, 21.668601], [1.425567, 1.436277, 23.66791], [1.430734, 1.430752, 31.628289], [1.431032, 1.430855, 39.56947], [4.297806, 1.436295, 23.668557], [4.292234, 1.430748, 31.628681], [4.292484, 1.430872, 39.569696], [4.296812, 1.438934, 0.014204], [1.425557, 4.287039, 23.667909], [1.430766, 4.292252, 31.628289], [1.431059, 4.2923, 39.569475], [4.297705, 4.287156, 23.668597], [4.292266, 4.292248, 31.628681], [4.292472, 4.292279, 39.569696], [4.296848, 4.284558, 0.014287], [0.000289, 8.9e-05, 25.667327], [0.000308, 1.4e-05, 33.613764], [0.00064, 0.000117, 41.55409], [2.861293, 2.861571, 25.667336], [2.861192, 2.861514, 33.613764], [2.861909, 2.86161, 41.55519], [1.430831, 1.430653, 27.653891], [1.430734, 1.430752, 35.59924], [1.431649, 1.430632, 43.541511], [4.29209, 1.430655, 27.653676], [4.292234, 1.430748, 35.598847], [4.293087, 1.430708, 43.541326], [1.430831, 4.292392, 27.653895], [1.430766, 4.292252, 35.59924], [1.431659, 4.292755, 43.541515], [4.292109, 4.292383, 27.653664], [4.292266, 4.292248, 35.598847], [4.293087, 4.292678, 43.541312], [5.722524, 5.723209, 21.707432], [5.722793, 5.723015, 29.641191], [5.722692, 5.722986, 37.584322], [5.723695, 5.723208, 45.525373], [2.861647, 2.861526, 29.641193], [2.861808, 2.861486, 37.584322], [2.86274, 2.861735, 45.525762], [3.7e-05, 0.000116, 23.679878], [0.0, 0.0, 31.628485], [0.000225, 7.3e-05, 39.56949], [2.861465, 2.861633, 23.679881], [2.8615, 2.8615, 31.628485], [2.861761, 2.861564, 39.569886], [2.864235, 2.861824, 0.002536], [-4.3e-05, 2.1e-05, 27.654636], [0.0, 0.0, 35.599043], [0.000826, 0.000191, 43.539627], [2.86145, 2.861522, 27.654643], [2.8615, 2.8615, 35.599043], [2.862368, 2.861688, 43.541013], [2.861377, 5.723094, 25.66557], [2.861526, 5.722923, 33.613764], [2.862072, 5.723129, 41.555138], [5.72299, 2.861531, 25.660095], [5.722974, 2.861423, 33.613764], [5.723573, 2.861622, 41.555611], [2.8618, 0.000208, 21.697688], [2.861476, 7e-06, 29.641411], [2.861474, 7.7e-05, 37.584322], [2.86286, 0.000241, 45.532849], [-2.1e-05, 2.861511, 29.640399], [2.6e-05, 2.861577, 37.584322], [0.001334, 2.861795, 45.537817]]}}, "run_times": ["r²SCAN relaxation of a strained layer in the DFT code, 4 runs (20 atoms): 26 to 42 s each on 16 vCPUs (AMD EPYC, Intel Xeon).", "r²SCAN bands and permittivity of a strained layer in the DFT code, 2 runs (20 atoms): 44 to 49 s each on 16 vCPUs (AMD EPYC).", "r²SCAN, HSE06, dielectric-dependent hybrid and spin–orbit levels of a strained layer in the DFT code, 2 runs (20 atoms): 90 to 196 s each on 16 vCPUs (AMD EPYC, Intel Xeon).", "r²SCAN relaxation of the superlattice (120 atoms): 148 s on 16 vCPUs (Intel Xeon)."]}